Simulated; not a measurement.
{"formula": "ZnS", "space_group": "P6_3mc", "property": "Seebeck coefficient against doping and temperature", "of": {"carriers": "electrons"}, "method": {"name": "Boltzmann equation at a constant relaxation time, on HSE06's bands with spin–orbit coupling, as our own script fitted them to its levels and r²SCAN's", "program": "The DFT code and BoltzTraP2 26.3.1", "known_error": "In our only tests with gaps over 1 eV in r²SCAN, on three oxides and TiCoSb, whose gaps reach 2.2 eV, it fell short of all 14 measured coefficients, typically by a third. Our checks add no k-points between the lines that a note describes, so a value can occasionally be off by several times what they show, above all where many bands cross near an edge, as in a supercell."}, "notes": ["Each mass is that of one parabolic band with as many electrons and the same conductivity or Seebeck coefficient.", "The values without an axis are for grains of all orientations side by side.", "While one sign of carrier conducts, the coefficient depends on how the relaxation time changes with energy, and not on its length. The second set of values has scattering in proportion to the density of states, which in doped crystals missed measurements by more, nearly always falling short, and sometimes had the wrong sign.", "The highest power factor is sought among the dopings of 10¹⁷ to 10²¹ per cm³ that give the coefficient the carriers' own sign, and leave the Fermi level within 0.5 eV of the gap.", "Doping only moves the Fermi level in the static crystal's bands, which is crude at 10²¹ per cm³. Phonon drag and polarons are left out, and whether the crystal can be so doped or so heated isn't calculated.", "The remaining notes are on the crystal's structure and ground state.", "The gap in r²SCAN is typically 20 to 30% too narrow, by our tests."], "structure": {"cell": {"a": 3.81, "c": 18.689}, "sites": [["Zn", "2a", 0, 0, 0], ["Zn", "2b", "1/3", "2/3", 0.1668], ["Zn", "2b", "1/3", "2/3", 0.8332], ["S", "2a", 0, 0, 0.1251], ["S", "2b", "1/3", "2/3", 0.2916], ["S", "2b", "1/3", "2/3", 0.9581]], "relaxed_in": "r²SCAN", "starting_structure": "a calculated one from the Materials Project"}, "values": {"net_doping_per_cm3": [1e+18, 1e+19, 1e+20, 1e+21], "seebeck_coefficient_microvolt_per_K": {"300 K": [-290, -118, -31, null], "600 K": [-380, -192, -61, null], "900 K": [-434, -242, -89, null]}, "seebeck_coefficient_with_scattering_by_density_of_states_microvolt_per_K": {"300 K": [-246, null, -15, null], "600 K": [-330, -146, -30, null], "900 K": [-380, -190, -46, null]}, "seebeck_coefficient_by_axis_microvolt_per_K": {"a": {"300 K": [-290, -118, -30, null], "600 K": [-380, -192, -60, null], "900 K": [-434, -241, -88, null]}, "c": {"300 K": [null, null, null, null], "600 K": [-380, -192, null, null], "900 K": [-435, -243, null, null]}}, "conductivity_over_relaxation_time_1e18_per_ohm_m_s": {"300 K": [0.13, 1.3, 11, null], "600 K": [0.13, 1.3, 11, null], "900 K": [0.12, 1.2, 11, null]}, "conductivity_over_relaxation_time_by_axis_1e18_per_ohm_m_s": {"a": {"300 K": [0.13, 1.3, 11, null], "600 K": [0.13, 1.2, 11, null], "900 K": [0.12, 1.2, 10, null]}, "c": {"300 K": [null, 1.3, null, null], "600 K": [0.13, 1.3, null, null], "900 K": [0.13, 1.2, null, null]}}, "fermi_level_above_the_conduction_band_bottom_eV": {"300 K": [-0.02, 0.07, 0.34, null], "600 K": [-0.1, 0.04, 0.34, null], "900 K": [-0.2, 0.0, 0.32, null]}, "conductivity_mass_in_electron_masses": {"300 K": [0.21, 0.22, 0.26, null], "600 K": [0.22, 0.22, 0.26, null], "900 K": [0.23, 0.23, 0.27, null]}, "seebeck_mass_in_electron_masses": {"300 K": [0.2, 0.2, 0.23, null], "600 K": [0.21, 0.21, 0.22, null], "900 K": [0.21, 0.21, 0.22, null]}, "highest_power_factor_over_relaxation_time_1e10_W_per_m_K2_s": {"300 K": 1.8, "600 K": null, "900 K": 9.0}, "doping_at_that_power_factor_per_cm3": {"300 K": 8e+18, "600 K": null, "900 K": 4e+19}, "seebeck_coefficient_at_that_power_factor_microvolt_per_K": {"300 K": -133, "600 K": null, "900 K": -136}, "gap_of_these_bands_eV": 3.37}, "ground_state": {"method": "r²SCAN", "program": "dft", "energy_above_hull_meV_per_atom": 0, "magnetic_order": "none"}, "notes_on_the_results": {"notes": ["The bands are r²SCAN's, corrected by a fit to HSE06's own levels at 35 k-points. Near the edges the fit misses a point that is left out of it by about 3 meV, on average.", "The bands have a gap of 3.37 eV, against a gap of 2.71 eV in r²SCAN with spin–orbit coupling.", "The sums count the calculated bands' states within 1.2 eV of the band edges, with BoltzTraP2's limit on the Fermi function's argument (fd._FD_XMAX) set to 60. For the second set, our script finds the mean squared velocity at each energy in bins of 0.005 meV, on up to eight randomly shifted k-meshes.", "BoltzTraP2 interpolated the bands from 142 k-points that symmetry leaves distinct, and misses further points near the edges by about 2 meV. The crystal's lattice planes lie up to 18.7 Å apart, so each k-point near a band edge was put on a line of 16 across the zone, at right angles to those planes. As a check, the sums were repeated with lines of half as many, and with a Fourier series that is smoother from one line to the next, each time with other random shifts. That changes the given tables of Seebeck coefficients and conductivities by 5% or less, with a coefficient's size taken as at least 86 μV/K and at most 500. Any that it changes by over 5%, or doesn't give, is null, as is an axis's coefficient wherever its conductivity is. So is any mass or power factor that rests on one, or itself changes by over 10%, or whose best doping isn't settled.", "A Seebeck coefficient is also null where the Fermi level would lie over 0.5 eV beyond the gap, which wasn't calculated."]}, "run_times": {"this_property": ["r²SCAN+SOC single point with band energies, 5 runs (12 atoms, 72 k-points): from 11 s (bands at 5 k-points) to 32 s (bands at 95 k-points) on 16 vCPUs, summing to 96 s.", "Gaussian-process model of a hybrid's correction to the bands, 3 runs: 1 s each on 4 vCPUs (AMD EPYC), summing to 3 s.", "HSE06+SOC single point with band energies, 2 runs (12 atoms, 25 k-points, light settings): 3.3 min (bands at 12 k-points) and 3.8 min (bands at 18 k-points) on 16 vCPUs (AMD EPYC).", "BoltzTraP2, band interpolation and Boltzmann transport, 3 runs (12 atoms, 36 bands): from 27 s (86 irreducible k-points) to 65 s (142 irreducible k-points) on 4 vCPUs (AMD EPYC), summing to 2.5 min.", "Together these used 2.5 vCPU-hours."]}}